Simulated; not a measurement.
{"property": "adsorption energy", "adsorbate": "EtSH", "adsorbate_name": "ethanethiol", "adsorbate_formula": "C2H6S", "surface": "Ir(111), with a quarter layer of O in fcc hollows (2×2)", "series": ["Adsorption of H2S and the thiols, RSH, on Ir(111), with a quarter layer of O in fcc hollows (2×2), changing the group R", "Adsorption of ethyl compounds, EtX, on Ir(111), with a quarter layer of O in fcc hollows (2×2), changing the head group X", "Adsorption of EtSH on metals with adsorbed O, changing the metal, with its usual cover of O"], "definition": "The energy of the slab with one adsorbate, less those of the relaxed clean slab and the free adsorbate, so that a negative one means binding. It has no zero-point, thermal or spin–orbit term.", "method": "Plane-wave PAW DFT, with a dipole correction and Gaussian smearing of 0.2 eV, extrapolated to none. r²SCAN+rVV10 relaxed the slabs at a cutoff of 570 eV with a shifted 2×2 mesh, and their energies are single points with a shifted 3×3 mesh. rev-vdW-DF2 and vdW-DF2 each relaxed the lowest structure and its references again, with no search of its own (so a looser form may be lower in it) and with the slab scaled to its own lattice, at 510 eV (570 for vdW-DF2). The free adsorbate is in a box, at Γ with 0.01 eV of smearing, relaxed from a conformer that the learned potential OrbMol chose. The DFT code's cutoffs are the middle of a smooth edge, and its single points have its search for lower electronic states. The slab's runs have no spin.", "slab": "The slab was cut from the bulk crystal, with 4 atomic layers. The lowest 2 are held at the bulk's places. Its cell has 64 Ir and 4 O, and one adsorbate on one side, which is 0.98 per nm².", "search": "The learned potential PET-MAD with D3 and another learned potential proposed poses from 240 starts and 48 further moves. DFT took a few steps in 10 trials, and went on to relax 5. The search was for the whole molecule, and didn't look for its reactions, whose products may lie much lower. Starts were put in contact, so a barrier may lie between the gas and a structure here.", "known_errors": "This sort of face wasn't checked against measurements. On others r²SCAN+rVV10 mostly bound small adsorbates too strongly, with mean errors of 23% for atoms, radicals and CO on bare metals, 31% for other molecules there and 41% on bare conducting compounds. Against the RPA on its own structures, on Cu, Ru, Mo and TiN, r²SCAN+rVV10 bound molecules more strongly by 0.42 eV on average (44%, in 38 cases), and atoms and radicals by 0.45 eV (12%, in 17). rev-vdW-DF2 did so by 21% and 13%. In 70 random cases, two searches that were at least as thorough as this one differed by over 0.05 eV in five (by up to 1.2 eV, or about 50%), and in a sixth only one of them found a minimum with the molecule whole. So a lower structure is missed in a few per cent or more. In 25 cases, 1.3 to 2 times the area moved the energy by 0.02 eV on average (1%), and 0.19 at most. On ten metallic faces two more held layers moved CO's and O's energies by 0.06 eV on average (2%), and by 0.13 at most. ", "adsorption_energy_eV": {"r²SCAN+rVV10": -1.87, "rev-vdW-DF2": -1.65, "vdW-DF2": -1.14}, "agreement": "The 3 functionals agree on the sign. They span 0.73 eV, or 39% of r²SCAN+rVV10's value.", "log10_of_the_desorption_rate_per_s": {"about": "Only an estimate, which takes the binding energy for the barrier. Its prefactor of 1e16 per second is assumed, and could be off by two or three powers of ten. Each 0.1 eV of error in the energy is about another, and r²SCAN+rVV10 mostly binds too strongly, so the true rate is probably higher, and may lie outside the range. A reaction may come first.", "150 °C": {"r²SCAN+rVV10": -6, "range_over_the_functionals": [-6, 2]}, "300 °C": {"r²SCAN+rVV10": 0, "range_over_the_functionals": [0, 6]}}, "in_r²SCAN+rVV10": {"geometry": {"about": "A bond here is a distance within 0.4 Å of the sum of two covalent radii, or 0.3 Å with H.", "binding": "Its S is bonded to 1 Ir of the surface.", "bonds_to_the_surface": {"adsorbate S (which had bonds to 1 C and 1 H) to surface Ir": {"ang": [2.32], "bond_index_ICOBI": [0.51]}}, "height_of_its_lowest_S_over_the_outermost_O_ang": 1.16, "its_most_changed_bonds_free_and_adsorbed_ang": {"S–H": [[1.343, 1.353]]}, "angles_free_and_adsorbed_deg": {"at its bonded S": [[96.6], [95.1]]}, "largest_move_in_the_slab_but_for_H_ang": {"Ir": 0.14}, "shortest_distance_to_its_periodic_images_ang": 7.87}, "parts_of_the_energy_eV": {"straining_the_slab": 0.14, "straining_the_adsorbate": 0.03, "joining_the_two_in_those_shapes": -2.04}, "rVV10's_term_within_the_whole_eV": -0.41, "bader_charges_e": {"net_on_the_adsorbate's_atoms": 0.3, "at_its_closest_bonds_before_and_after": {"adsorbate S (which had bonds to 1 C and 1 H)": [0.0, 0.14], "surface Ir": [-0.06, 0.01]}}, "dipole_of_the_free_adsorbate_debye": 1.72, "work_function_clean_and_covered_eV": [5.76, 4.62], "d_band_centre_of_the_clean_site_from_the_fermi_level_eV": {"Ir": -2.27}, "other_relaxed_structures": [{"binding": "Its S is bonded to 1 Ir of the surface. It donates 1 hydrogen bond.", "closest_bonds": ["adsorbate S (which had bonds to 1 C and 1 H) to surface Ir, 2.33 Å"], "energy_from_the_same_zero_eV": -1.86}, {"binding": "Its S is bonded to 1 Ir and 1 O of the surface. Within the slab 2 Ir–O bonds opened.", "closest_bonds": ["adsorbate S (which had bonds to 1 C and 1 H) to surface Ir, 2.17 Å", "adsorbate S (which had bonds to 1 C and 1 H) to surface O (which had bonds to 3 Ir), 1.52 Å"], "energy_from_the_same_zero_eV": -1.03}], "structure": {"about": "In Å, from the slab's nearest atom, with z along the outward normal.", "cell_ang": [[10.844, 0.0, 0.0], [-5.422, 9.391, 0.0], [0.0, 0.0, 29.0]], "adsorbate": ["C 1.22 -0.50 4.63", "C 1.20 -0.86 3.16", "S -0.13 0.07 2.31", "H 1.99 -1.10 5.13", "H 1.47 0.55 4.78", "H 0.27 -0.71 5.11", "H 2.14 -0.63 2.65", "H 0.96 -1.90 2.98", "H 0.38 1.30 2.59"], "nearest_atoms_of_the_slab": ["Ir 0.00 0.00 0.00", "O -0.02 -3.14 1.15", "O 2.70 1.57 1.16", "Ir 2.72 -0.06 -0.08", "Ir 1.30 2.39 -0.08", "Ir 1.40 -2.33 -0.08", "O -2.72 1.57 1.14", "Ir -1.31 2.40 -0.07", "Ir -2.74 -0.07 -0.07", "Ir -1.43 -2.32 -0.07", "Ir 4.01 -2.32 -0.06"]}}, "as_the_other_functionals_relaxed_it": {"rev-vdW-DF2": {"lattice_longer_by_percent": 0.6, "bond_from_its_S_to_Ir_ang": 2.34}, "vdW-DF2": {"lattice_longer_by_percent": 4.0, "bond_from_its_S_to_Ir_ang": 2.45}}, "orbital_levels_from_the_vacuum_eV": {"about": "An empty level within 1.2 eV of the vacuum is left out.", "r²SCAN+rVV10": {"free_adsorbate": {"highest_filled": -5.78}}}, "runs_below": "They are those on the slab with its adsorbate, and any that ran out of memory. The references' had like inputs, and are left out with their warnings. The first steps were stopped after six on purpose, which the DFT code can call a failure.", "run_times": ["relaxations with a learned potential, and not DFT (77 atoms): 29 s on one shared H100.", "search for poses with the learned potential PET-MAD-S 1.6.0 and D3 (77 atoms): 1,120 s on 16 vCPUs (AMD EPYC).", "r²SCAN+rVV10 first steps from several poses in the DFT code, 3 runs (77 atoms): 460 to 3,227 s each on 8 vCPUs (AMD EPYC, Intel Xeon).", "r²SCAN+rVV10 relaxation, 4 runs (77 atoms): 125 to 501 s each on 8 vCPUs (AMD EPYC).", "r²SCAN+rVV10 single point, 3 runs (77 atoms): 614 to 684 s each on 8 vCPUs (AMD EPYC, Intel Xeon).", "rev-vdW-DF2 relaxation (77 atoms): 312 s on 8 vCPUs (Intel Xeon).", "rev-vdW-DF2 single point (77 atoms): 138 s on 8 vCPUs (Intel Xeon).", "vdW-DF2 relaxation (77 atoms): 1,425 s on 8 vCPUs (Intel Xeon).", "vdW-DF2 single point (77 atoms): 64 s on 16 vCPUs (AMD EPYC)."]}